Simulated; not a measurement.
{"formula": "TlHS4", "space_group": "P-1", "property": "electric field gradients and quadrupole couplings", "method": {"name": "r²SCAN+rVV10", "program": "dft", "known_error": "In our tests on 74 crystals, 83 quadrupole couplings of various elements lay typically 10% from the measured ones, and within 25% four times in five, though small ones can be far off."}, "notes": ["The gradients are for atoms at rest. Vzz is the tensor's principal value of largest size. A coupling is the size of eQVzz/h, for the isotope's tabulated quadrupole moment Q (Stone, IAEA, INDC(NDS)-0833, 2021). A site's number counts its element's sites in the structure's order.", "Spin–orbit coupling is left out, which can move the gradients at and beside Tl. In our tests it moved some heavy elements' by next to nothing, and Bi's in Bi₂Se₃ by over half.", "We haven't compared a gradient at Tl with measurement, so the known error doesn't cover it.", "Our tests had no ²H.", "The remaining notes are on the crystal's structure and ground state.", "The gap in r²SCAN+rVV10 is typically 20 to 30% too narrow, by our tests."], "caution": "Some of these results are doubtful; see the notes after them.", "values": {"sites": {"Tl": {"Vzz_1e21_V_per_m2": -8.39, "asymmetry": 0.35}, "H": {"Vzz_1e21_V_per_m2": 1.69, "asymmetry": 0.16, "isotope": "2H", "quadrupole_coupling_size_MHz": 0.117, "highest_NQR_line_MHz": 0.092}, "S1": {"Vzz_1e21_V_per_m2": 24.5, "asymmetry": 0.09, "Vzz_axis": "towards a neighbouring S", "isotope": "33S", "quadrupole_coupling_size_MHz": 41.0, "highest_NQR_line_MHz": 20.6}, "S2": {"Vzz_1e21_V_per_m2": -21.5, "asymmetry": 0.87, "Vzz_axis": "at 89° to the line to its nearest atom, an H", "isotope": "33S", "quadrupole_coupling_size_MHz": 36.1, "highest_NQR_line_MHz": 20.2}, "S3": {"Vzz_1e21_V_per_m2": -24.8, "asymmetry": 0.63, "Vzz_axis": "at 87° to its shortest bond (to S)", "isotope": "33S", "quadrupole_coupling_size_MHz": 41.6, "highest_NQR_line_MHz": 22.1}, "S4": {"Vzz_1e21_V_per_m2": -27.4, "asymmetry": 0.57, "Vzz_axis": "at 87° to its shortest bond (to S)", "isotope": "33S", "quadrupole_coupling_size_MHz": 46.0, "highest_NQR_line_MHz": 24.2}}}, "structure": {"cell": {"a": 5.842, "b": 6.462, "c": 9.324, "alpha": 79.46, "beta": 77.22, "gamma": 57.38}, "sites": [["Tl", "2i", 0.2651, 0.274, 0.2931], ["H", "2i", 0.0992, 0.8444, 0.142], ["S", "2i", 0.1781, 0.1652, 0.6396], ["S", "2i", 0.3116, 0.8676, 0.0606], ["S", "2i", 0.4119, 0.3198, 0.6265], ["S", "2i", 0.3812, 0.4268, 0.828]], "relaxed_in": "r²SCAN+rVV10", "starting_structure": "a calculated one from the Alexandria database"}, "ground_state": {"method": "r²SCAN+rVV10", "program": "dft", "energy_above_hull_meV_per_atom": 49, "magnetic_order": "none"}, "notes_on_the_results": {"notes": ["By Löwdin's projections, S1's p orbital along the axis of Vzz holds 1.04 electrons, and the two across it 1.69 each on average; S3's p orbital along the axis of Vzz holds 1.77 electrons, and the two across it 1.15 each on average; S4's p orbital along the axis of Vzz holds 1.83 electrons, and the two across it 1.13 each on average. These counts move charge from anions to cations, so they compare only between sites with like neighbours, and to about 0.03 electron. In our tests such counts followed large changes of a gradient, but not always those of about 10%.", "Where the asymmetry is near 1, Vzz's sign and axis say little.", "The remaining notes are on the crystal's structure and ground state.", "The crystal's relaxation moved far from the starting structure."]}, "run_times": {"this_property": ["r²SCAN+rVV10 single point with electric field gradients (12 atoms, 144 k-points): 14 s on 16 vCPUs (Intel Xeon).", "r²SCAN+rVV10 single point (12 atoms, 144 k-points): 16 s on 16 vCPUs (Intel Xeon).", "Together these used 8.0 vCPU-minutes."]}}